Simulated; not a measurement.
{"property": "core-level binding energies and their shifts (XPS)", "surface": "Si(100)-(2×1), with one OH and one H on each dimer, and every OH on the same side of the row", "species": "SOCl2 (thionyl chloride), after a reaction on the surface. It is split into Cl2S (with no bond to the surface) and O (bonded to the surface's Si). Within the adsorbate 1 S–O bond opened. Within the slab 1 Si–Si bond opened.", "structure_from": "r²SCAN+rVV10 in our DFT code relaxed it, after a search with a learned potential. That search was for the whole adsorbate and met this product on the way, so other products may lie lower, and the barrier to it wasn't calculated. In that functional it lies at -2.73 eV from the clean slab and the free adsorbate.", "series": ["Core levels of the products of the adsorption of chlorinating gases on Si(100)-(2×1), with one OH and one H on each dimer, and every OH on the same side of the row, changing the gas", "Core levels of the products of the adsorption of compounds of S on Si(100)-(2×1), with one OH and one H on each dimer, and every OH on the same side of the row, changing the ligands", "Core levels of the products of the adsorption of SOCl2 on Si(100), changing how the surface is ended"], "slab": "The slab was cut from the bulk crystal, with 7 atomic layers and an H-capped back. The lowest 2 layers and their H are held. The best arrangements from annealing with the learned potential PET-MAD-S were at most 0.01 eV lower in DFT. Here its cell has 56 Si, 24 H, 5 O, S and 2 Cl in all, on 1.18 nm², which makes 0.85 of the added species per nm². The clean face is metastable, as a rearranged form of a slab of 84 atoms lies about 0.8 eV lower in r²SCAN+rVV10.", "definition": "A binding energy is the energy that takes one electron out of that atom's core shell, with the other electrons relaxed and the nuclei held, as in the main line of an X-ray photoelectron spectrum (XPS). It counts from the clean face's vacuum level, with the substrate's own lines held where they are on the clean face, as spectra are aligned in practice. A measured spectrum counts from the sample's Fermi level, and so lies several eV lower, so it's the distances between the lines here, the substrate's included, that compare with one. A shift is this line less the other, so that a positive one is a higher binding energy. Its initial-state part is the change in the depth of the shell's Kohn–Sham level without a hole, and its final-state part is the rest, which is negative where the hole is better screened. Satellites, multiplets and vibrations are left out.", "method": "Plane-wave PAW DFT in VASP 6.6.1, in r²SCAN, HSE06 and PBEsol, all on that one structure, with a cutoff of 450 eV, real-space projectors, Gaussian smearing of 0.05 eV, a shifted 2×2 mesh, and the Coulomb kernel cut off across the vacuum. The PAW files are Si_GW, H, O, S_GW and Cl_GW. Each energy is the difference of two self-consistent total energies, with and without the hole (ΔSCF). The hole is spherical and has no spin, and the rest of the core is frozen. The runs have no spin. The electron leaves the slab. Our own classical correction turns the thin slab, with a hole in every cell, into a thick solid with one hole. It treats the hole as a charge in a layered dielectric (after Komsa and Pasquarello, Phys. Rev. Lett. 110, 095505, 2013), whose permittivity is the slab's own answer to a field in r²SCAN. With a hole the bands' fillings are held, with few or no empty bands, so VASP's warnings of too few bands and of their order are expected. The energy is minimised until a step gains under 3 meV, or for at most 16 steps (twice, if those still gain over 30), in PBEsol from the ground state's orbitals, and then in each other functional from the last one's. That aims at the state which grows out of the ground state, though where the hole pulls an empty level down, electrons can drift into it. HSE06 took one point of that mesh, plus r²SCAN's change from there to the whole mesh. Charges are Bader's, from critic2, and count the hole's own. They're only a rough guide to a shift, since a hole makes its atom's basin swell, and the border between two atoms of one element moves easily. So a species' gain of Bader electrons overstates what the hole draws from the slab, most of all where its atom is bonded to the surface. A bond here is a distance within about 0.4 Å of the sum of two covalent radii.", "scale": "The calculation gives only differences, so each functional is made to match one measured line of each element, which no shift depends on: O 1s at 539.9 eV in H2O gas (as given by Ozaki et al., 2016); Cl 2p3/2 at 207.39 eV in HCl gas (as given by Beach, 1985); S 2p3/2 at 170.2 eV in H2S gas (as given by Jolly, 1980); Si 2p3/2 at 107.1 eV in SiH4 gas (our estimate from the 107.3 eV that Ozaki et al., 2016 give for Si 2p, which we take for the doublet's centre).", "known_errors": "Our lab check was on bare and ended faces of Si, Ge, diamond and SiC, small organic molecules on Si and Ge, and bare III–V faces. r²SCAN missed 31 measured shifts between two lines of one element in one sample by 0.12 eV on average, or 25% of their mean size (HSE06 by 0.12 eV and PBEsol by 0.14 eV), and by 0.6 at most, and had the right sign in 24 of the 25 of 0.2 eV or more. It missed 6 distances between lines of unlike elements by 0.17 eV on average, or 0.06% (HSE06 by 0.16 eV and PBEsol by 0.24 eV), and by 0.3 at most. In a change of those from one species or surface to another it missed by 0.23 eV, or 25% of the changes' mean size. That met our own marks. It had no case like this one, with such a species on this sort of substrate, so these values' errors may be larger. On the molecules by which we chose the PAW files, r²SCAN's shifts differed on average from those of all-electron PySCF, whose whole core relaxes, by 0.03 eV for O (2%; 8 molecules; 0.05 eV in the final-state part alone), 0.09 eV for Cl (3%; 7 molecules; 0.03 eV in the final-state part alone), 0.29 eV for S (6%; 6 molecules; 0.05 eV in the final-state part alone) and 0.18 eV for Si (7%; 6 molecules; 0.11 eV in the final-state part alone). In tests on a few insulators and semiconductors, a line moved by 0.03 eV on average and 0.16 at most with the holes twice as far apart, at the same coverage (21 holes, in PBEsol); by 0.03 eV on average and 0.10 at most with a thicker slab (9 holes, in PBEsol); by 0.01 eV on average and 0.08 at most with a finer k-mesh (15 holes, in PBEsol); by 0.03 eV on average and 0.13 at most with a cutoff of 600 eV and exact projectors (9 holes, in r²SCAN). No shift of a surface species from a free molecule was checked against measurements, and such a one also has the error of the face's vacuum level. The lines are for this coverage, and include the field of the species in the other cells. In three PBEsol tests outside metals, a quarter of the coverage moved a line by 0.14 to 0.37 eV, or 14 to 27% of the species' change to the vacuum level. A line also depends on its structure: bonds 0.02 Å shorter moved one molecule's Hf 4f by 0.22 eV.", "substrate": {"about": "Its own lines are of a hole on one atom near the clean slab's middle, which is only 6 Å under its outermost atoms, moved by their initial-state shifts to the mean of that element's atoms there.", "binding_energy_eV": {"Si 2p3/2": {"r²SCAN": 103.57, "HSE06": 103.68, "PBEsol": 103.71}}, "standard_deviation_of_those_atoms'_levels_in_r²SCAN_eV": {"Si": 0.15}, "electronic_permittivity_in_the_slab's_middle_in_r²SCAN": 11.2, "change_of_the_vacuum_level_from_the_clean_face's_in_r²SCAN_eV": 0.22}, "lines": [{"line": "O 1s", "atom": "O1", "which_is": "O, bonded to 2 Si of the surface", "atoms_like_it_with_itself": 1, "bond_lengths_ang": {"surface Si": [1.65, 1.65]}, "height_over_the_clean_face's_outermost_heavy_atom_ang": -0.9, "binding_energy_eV": {"r²SCAN": 535.7, "HSE06": 535.65, "PBEsol": 535.71}, "shifts": [{"from": "free SOCl2's O bonded to S", "eV": {"r²SCAN": -3.45, "HSE06": -3.41, "PBEsol": -3.49}, "initial-state_part_in_r²SCAN_eV": -1.58, "final-state_part_in_r²SCAN_eV": -1.87}], "in_r²SCAN": {"bader_charge_without_and_with_the_hole_e": [-1.63, -0.96], "species'_gain_of_bader_electrons_with_the_hole": 0.28, "correction_for_the_hole's_images_already_included_eV": 2.52}}, {"line": "Cl 2p3/2", "atom": "Cl2", "which_is": "Cl in Cl2S (which has no bond to the surface), bonded to S", "atoms_like_it_with_itself": 2, "bond_lengths_ang": {"S": [2.03]}, "height_over_the_clean_face's_outermost_heavy_atom_ang": 2.4, "rerun": "So r²SCAN and HSE06 were run again from r²SCAN's own ground state, which stops sooner, with less of that transfer, and those are the values here. Where a transfer is real, the first value may be the better one. PBEsol's correction for the images takes the new dipole too. At first r²SCAN gave 204.45 eV.", "doubt": "Its energy was slow to settle, probably as electrons drifted into a level that the hole pulls down. So every functional's value may include some or all of that transfer, and a measured line may be split, or lie higher. ", "binding_energy_eV": {"r²SCAN": 204.75, "HSE06": 204.78, "PBEsol": 204.63}, "shifts": [{"from": "free SOCl2's Cl bonded to S", "eV": {"r²SCAN": -1.68, "HSE06": -1.67, "PBEsol": -1.79}, "initial-state_part_in_r²SCAN_eV": -0.27, "final-state_part_in_r²SCAN_eV": -1.41}], "in_r²SCAN": {"bader_charge_without_and_with_the_hole_e": [-0.25, 0.24], "species'_gain_of_bader_electrons_with_the_hole": 0.29, "range_of_the_like_atoms'_initial-state_shifts_from_this_one_eV": [0.0, 0.3], "correction_for_the_hole's_images_already_included_eV": 3.11}}, {"line": "S 2p3/2", "atom": "S3", "which_is": "S in Cl2S (which has no bond to the surface), bonded to 2 Cl", "atoms_like_it_with_itself": 1, "bond_lengths_ang": {"Cl": [2.03, 2.04]}, "height_over_the_clean_face's_outermost_heavy_atom_ang": 1.5, "doubt": "Its energy was slow to settle, probably as electrons drifted into a level that the hole pulls down. So every functional's value may include some or all of that transfer, and a measured line may be split, or lie higher. The hole draws much of an electron from the slab, although its species has no bond to the surface. That state may be weak in a spectrum, whose main line would then lie higher.", "binding_energy_eV": {"r²SCAN": 168.82, "HSE06": 169.21, "PBEsol": 168.71}, "shifts": [{"from": "free SOCl2's S bonded to O and 2 Cl", "eV": {"r²SCAN": -5.57, "HSE06": -5.37, "PBEsol": -5.45}, "initial-state_part_in_r²SCAN_eV": -2.76, "final-state_part_in_r²SCAN_eV": -2.81}], "in_r²SCAN": {"bader_charge_without_and_with_the_hole_e": [0.47, 0.33], "species'_gain_of_bader_electrons_with_the_hole": 0.6, "correction_for_the_hole's_images_already_included_eV": 2.7}}, {"line": "Si 2p3/2", "atom": "Si4", "which_is": "surface Si bonded to O and 2 Si, and to O of the species", "atoms_like_it_with_itself": 1, "bond_lengths_ang": {"O": [1.64], "Si": [2.35, 2.37], "species O": [1.65]}, "height_over_the_clean_face's_outermost_heavy_atom_ang": -1.4, "binding_energy_eV": {"r²SCAN": 105.26, "HSE06": 105.34, "PBEsol": 105.2}, "shifts": [{"from": "the substrate's own line", "eV": {"r²SCAN": 1.69, "HSE06": 1.66, "PBEsol": 1.49}, "initial-state_part_in_r²SCAN_eV": 0.91, "final-state_part_in_r²SCAN_eV": 0.78}], "in_r²SCAN": {"bader_charge_without_and_with_the_hole_e": [1.71, 0.92], "correction_for_the_hole's_images_already_included_eV": 2.47}}, {"line": "Si 2p3/2", "atom": "Si5", "which_is": "surface Si bonded to H and 2 Si, and to O of the species", "atoms_like_it_with_itself": 1, "bond_lengths_ang": {"H": [1.49], "Si": [2.35, 2.35], "species O": [1.65]}, "height_over_the_clean_face's_outermost_heavy_atom_ang": -1.4, "binding_energy_eV": {"r²SCAN": 104.75, "HSE06": 104.83, "PBEsol": 104.73}, "shifts": [{"from": "the substrate's own line", "eV": {"r²SCAN": 1.18, "HSE06": 1.15, "PBEsol": 1.02}, "initial-state_part_in_r²SCAN_eV": 0.52, "final-state_part_in_r²SCAN_eV": 0.66}], "in_r²SCAN": {"bader_charge_without_and_with_the_hole_e": [1.52, 0.47], "correction_for_the_hole's_images_already_included_eV": 2.46}}], "agreement_of_the_functionals": {"shifts_whose_sign_they_agree_on": 5, "shifts_whose_sign_they_disagree_on": 0, "their_mean_span": "0.15 eV, or 6% of the shifts' mean size"}, "clean_face's_top_atoms'_binding_energies_in_r²SCAN_eV": ["O bonded to H and Si, 0.0 Å deep: 536.60", "Si bonded to O and 3 Si, 1.5 Å deep: 104.55", "Si bonded to H and 3 Si, 1.5 Å deep: 103.77", "Si bonded to 4 Si, 2.8 Å deep: 103.48"], "structure": {"about": "In Å, with z along the outward normal. The atoms with lines are numbered, and the rest of the species and the slab's nearest atoms follow.", "cell_ang": [[10.872, 0.0, 0.0], [0.0, 10.872, 0.0], [0.0, 0.0, 23.0]], "atoms": ["O1 0.00 0.00 0.00", "Cl2 1.39 0.27 3.25", "S3 1.42 2.11 2.38", "Si4 -1.10 1.10 -0.55", "Si5 1.13 -1.07 -0.56", "Cl -0.23 2.99 3.18", "H 1.76 -1.71 0.63", "O -1.98 1.64 0.73", "H -1.53 2.14 1.42", "Si -0.02 -2.65 -1.87", "Si 2.71 0.11 -1.85", "Si -2.65 -0.03 -1.91", "Si 0.08 2.73 -1.79", "O 1.58 4.29 0.86", "H 3.98 1.58 0.76", "H 2.16 5.00 1.14", "Si 1.93 3.68 -0.67", "H -3.56 -0.60 1.26"]}, "run_times": ["the ground state of a slab in VASP, in PBEsol and then r²SCAN, with its answer to a field (88 atoms): 672 s on 16 vCPUs (AMD EPYC).", "the ground state of a slab in VASP, in PBEsol and then r²SCAN and then HSE06 (88 atoms): 501 s on 16 vCPUs (AMD EPYC).", "a core hole of a slab in VASP, in PBEsol and then r²SCAN, 5 runs (88 atoms): 182 to 465 s each on 16 vCPUs (AMD EPYC, Intel Xeon).", "a core hole of a slab in VASP, in PBEsol and then r²SCAN and then HSE06, 5 runs (88 atoms): 269 to 615 s each on 16 vCPUs (AMD EPYC, Intel Xeon).", "a core hole of a slab in VASP, in r²SCAN (88 atoms): 337 s on 16 vCPUs (AMD EPYC).", "a core hole of a slab in VASP, in r²SCAN and then HSE06 (88 atoms): 689 s on 16 vCPUs (AMD EPYC)."]}